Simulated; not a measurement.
{"formula": "Ti4O3F9", "space_group": "C2", "property": "infrared spectrum", "method": {"name": "PBEsol+U (U = 4 eV on Ti), from the harmonic vibrations at Γ and the Born charges", "program": "dft", "known_error": "In our tests of r²SCAN on 200 measured infrared and Raman lines of 41 crystals, half of the frequencies were within 1.6% and nine in ten within 7%, soft ones worst, but no intensity was compared with a measurement; none of those tests was on a magnet or was in PBEsol+U."}, "notes": ["By symmetry, the optical modes are 22A + 23B, seen in both Raman and infrared spectra.", "Only a few kinds of bond are examined in naming a mode's motion, so it may also stretch others.", "The lines are at their harmonic, transverse frequencies, and a negative one is imaginary. Stability away from Γ wasn't calculated. Intensities are areas, averaged over directions and for a mole of the formula as it's written. A relative one has the largest as 100. Brackets give the direction of the field that is absorbed. Only the main shares of the kinetic energy are given.", "The remaining notes are on the crystal's structure and ground state.", "In our tests on five chlorides and bromides, the gap in r²SCAN with a U was up to 1.5 eV too narrow. We have tested no fluoride, whose gap may be several eV too narrow.", "r²SCAN+U can choose the wrong magnetic order, or give one to a crystal that really has none.", "A U can give moments to a compound with one d electron that really has none, as it does the metal SrVO₃, and VO₂, whose ions really pair."], "caution": "Some of these results are doubtful; see the notes after them.", "values": {"infrared_active_lines": 45, "strongest_line_cm-1": null, "as_calculated_for_the_unstable_structure": {"strongest_line_cm-1": null, "its_intensity_km_per_mol": null, "total_intensity_km_per_mol": 23733, "highest_polar_longitudinal_frequency_cm-1": 926, "lines": [{"frequency_cm-1": -867, "symmetry": "B (⊥ b)", "relative_intensity": 100, "raman_active": true, "kinetic_energy": "O 71%, Ti 18%", "motion": "stretches Ti–O"}, {"frequency_cm-1": 46, "symmetry": "A (∥ b)", "relative_intensity": 0, "raman_active": true, "kinetic_energy": "F 79%, O 20%"}, {"frequency_cm-1": 49, "symmetry": "B (⊥ b)", "relative_intensity": 0, "raman_active": true, "kinetic_energy": "F 84%, O 15%"}, {"frequency_cm-1": 88, "symmetry": "A (∥ b)", "relative_intensity": 0, "raman_active": true, "kinetic_energy": "F 83%, O 15%"}, {"frequency_cm-1": 103, "symmetry": "B (⊥ b)", "relative_intensity": 0, "raman_active": true, "kinetic_energy": "F 62%, O 24%"}, {"frequency_cm-1": 116, "symmetry": "B (⊥ b)", "relative_intensity": 0, "raman_active": true, "kinetic_energy": "F 68%, O 19%"}, {"frequency_cm-1": 120, "symmetry": "A (∥ b)", "relative_intensity": 0, "raman_active": true, "kinetic_energy": "F 81%"}, {"frequency_cm-1": 124, "symmetry": "A (∥ b)", "relative_intensity": 0, "raman_active": true, "kinetic_energy": "F 88%"}, {"frequency_cm-1": 139, "symmetry": "B (⊥ b)", "relative_intensity": 0, "raman_active": true, "kinetic_energy": "F 72%, O 22%"}, {"frequency_cm-1": 139, "symmetry": "A (∥ b)", "relative_intensity": 0, "raman_active": true, "kinetic_energy": "F 77%, O 20%"}, {"frequency_cm-1": 170, "symmetry": "B (⊥ b)", "relative_intensity": 0, "raman_active": true, "kinetic_energy": "F 91%"}, {"frequency_cm-1": 177, "symmetry": "A (∥ b)", "relative_intensity": 0, "raman_active": true, "kinetic_energy": "F 92%"}, {"frequency_cm-1": 189, "symmetry": "A (∥ b)", "relative_intensity": 0, "raman_active": true, "kinetic_energy": "F 89%"}, {"frequency_cm-1": 210, "symmetry": "B (⊥ b)", "relative_intensity": 3, "raman_active": true, "kinetic_energy": "F 73%, Ti 21%"}, {"frequency_cm-1": 221, "symmetry": "A (∥ b)", "relative_intensity": 3, "raman_active": true, "kinetic_energy": "F 74%, Ti 22%"}, {"frequency_cm-1": 222, "symmetry": "B (⊥ b)", "relative_intensity": 2, "raman_active": true, "kinetic_energy": "F 69%, Ti 27%"}, {"frequency_cm-1": 227, "symmetry": "A (∥ b)", "relative_intensity": 0, "raman_active": true, "kinetic_energy": "F 60%, Ti 21%, O 19%"}, {"frequency_cm-1": 235, "symmetry": "A (∥ b)", "relative_intensity": 0, "raman_active": true, "kinetic_energy": "F 51%, O 25%, Ti 24%"}, {"frequency_cm-1": 236, "symmetry": "B (⊥ b)", "relative_intensity": 0, "raman_active": true, "kinetic_energy": "F 70%, Ti 22%"}, {"frequency_cm-1": 252, "symmetry": "A (∥ b)", "relative_intensity": 6, "raman_active": true, "kinetic_energy": "F 38%, Ti 35%, O 27%"}, {"frequency_cm-1": 255, "symmetry": "B (⊥ b)", "relative_intensity": 8, "raman_active": true, "kinetic_energy": "F 59%, Ti 27%"}, {"frequency_cm-1": 269, "symmetry": "B (⊥ b)", "relative_intensity": 2, "raman_active": true, "kinetic_energy": "F 63%, Ti 26%"}, {"frequency_cm-1": 277, "symmetry": "B (⊥ b)", "relative_intensity": 5, "raman_active": true, "kinetic_energy": "Ti 38%, F 32%, O 31%"}, {"frequency_cm-1": 293, "symmetry": "B (⊥ b)", "relative_intensity": 3, "raman_active": true, "kinetic_energy": "F 53%, Ti 25%, O 22%"}, {"frequency_cm-1": 303, "symmetry": "A (∥ b)", "relative_intensity": 0, "raman_active": true, "kinetic_energy": "F 38%, O 35%, Ti 27%"}, {"frequency_cm-1": 311, "symmetry": "A (∥ b)", "relative_intensity": 1, "raman_active": true, "kinetic_energy": "F 40%, O 36%, Ti 24%"}, {"frequency_cm-1": 318, "symmetry": "B (⊥ b)", "relative_intensity": 0, "raman_active": true, "kinetic_energy": "O 37%, F 34%, Ti 29%"}, {"frequency_cm-1": 319, "symmetry": "B (⊥ b)", "relative_intensity": 3, "raman_active": true, "kinetic_energy": "O 45%, F 32%, Ti 23%"}, {"frequency_cm-1": 336, "symmetry": "A (∥ b)", "relative_intensity": 0, "raman_active": true, "kinetic_energy": "Ti 52%, F 31%, O 16%"}, {"frequency_cm-1": 340, "symmetry": "B (⊥ b)", "relative_intensity": 2, "raman_active": true, "kinetic_energy": "F 42%, Ti 30%, O 29%"}, {"frequency_cm-1": 367, "symmetry": "A (∥ b)", "relative_intensity": 0, "raman_active": true, "kinetic_energy": "Ti 47%, O 30%, F 24%"}, {"frequency_cm-1": 393, "symmetry": "A (∥ b)", "relative_intensity": 0, "raman_active": true, "kinetic_energy": "Ti 69%, F 18%"}, {"frequency_cm-1": 398, "symmetry": "B (⊥ b)", "relative_intensity": 1, "raman_active": true, "kinetic_energy": "Ti 64%, F 25%"}, {"frequency_cm-1": 436, "symmetry": "B (⊥ b)", "relative_intensity": 4, "raman_active": true, "kinetic_energy": "F 87%"}, {"frequency_cm-1": 445, "symmetry": "A (∥ b)", "relative_intensity": 3, "raman_active": true, "kinetic_energy": "Ti 55%, F 39%"}, {"frequency_cm-1": 465, "symmetry": "A (∥ b)", "relative_intensity": 2, "raman_active": true, "kinetic_energy": "F 84%"}, {"frequency_cm-1": 467, "symmetry": "B (⊥ b)", "relative_intensity": 16, "raman_active": true, "kinetic_energy": "F 67%, Ti 31%"}, {"frequency_cm-1": 484, "symmetry": "B (⊥ b)", "relative_intensity": 10, "raman_active": true, "kinetic_energy": "F 78%, Ti 19%"}, {"frequency_cm-1": 494, "symmetry": "A (∥ b)", "relative_intensity": 2, "raman_active": true, "kinetic_energy": "Ti 51%, F 43%"}, {"frequency_cm-1": 503, "symmetry": "A (∥ b)", "relative_intensity": 6, "raman_active": true, "kinetic_energy": "F 61%, Ti 35%"}, {"frequency_cm-1": 503, "symmetry": "B (⊥ b)", "relative_intensity": 10, "raman_active": true, "kinetic_energy": "F 71%, Ti 22%"}, {"frequency_cm-1": 537, "symmetry": "A (∥ b)", "relative_intensity": 10, "raman_active": true, "kinetic_energy": "F 64%, Ti 34%"}, {"frequency_cm-1": 586, "symmetry": "B (⊥ b)", "relative_intensity": 9, "raman_active": true, "kinetic_energy": "F 62%, Ti 28%"}, {"frequency_cm-1": 833, "symmetry": "B (⊥ b)", "relative_intensity": 12, "raman_active": true, "kinetic_energy": "O 76%", "motion": "stretches Ti–O"}, {"frequency_cm-1": 890, "symmetry": "A (∥ b)", "relative_intensity": 6, "raman_active": true, "kinetic_energy": "O 76%, Ti 18%", "motion": "stretches Ti–O"}]}}, "structure": {"cell": {"a": 9.182, "b": 5.339, "c": 9.423, "beta": 109.46}, "sites": [["Ti", "4c", 0.1097, 0, 0.8804], ["Ti", "4c", 0.1213, 0.4674, 0.3635], ["O", "2a", 0, 0.924, 0], ["O", "4c", 0.0361, 0.2154, 0.2555], ["F", "2b", 0, 0.4487, 0.5], ["F", "4c", 0.0364, 0.7085, 0.7472], ["F", "4c", 0.2868, 0.7823, 0.998], ["F", "4c", 0.2163, 0.794, 0.4926], ["F", "4c", 0.2519, 1.0655, 0.7492]], "relaxed_in": "r²SCAN+U (U = 1.4 eV on Ti)", "starting_structure": "a guess, made by putting other elements into another crystal's structure, and relaxing or resizing it with learned potentials"}, "ground_state": {"method": "r²SCAN+U", "program": "dft", "energy_above_hull_meV_per_atom": 16, "magnetic_order": "ferromagnetic", "kind_of_order_is_decided_in_this_method": false}, "notes_on_the_results": {"notes": ["In PBEsol+U (U = 4 eV on Ti), a Born charge on O is over +5 e in one direction, as in very few of our runs. So the electrons may be near an instability, and these values far off.", "In r²SCAN+U the gap is under 0.3 eV, so the crystal was relaxed again in PBEsol+U, with a U of 4 eV on Ti. These results are for that crystal, and the structure that is given is the one from which it began. The new cell is 4.3% larger, and its gap on the k-mesh is 0.95 eV.", "The mode at 867i cm⁻¹ would give the strongest line if its frequency were real. No line or strength counts as a value, since the structure is unstable.", "The Born charges, as means over directions and each element's atoms, are 3.71 for Ti, −0.46 for O and −1.49 for F. A line's dipole needn't follow from the mean Born charges, since their principal values run from −3.07 to 7.33 for Ti, from −4.90 to 10.04 for O and from −5.05 to 1.01 for F.", "An imaginary frequency means that in PBEsol+U the crystal would distort along that vibration. Moving the atoms along the vibration at 867i cm⁻¹ would lower the space group to P1.", "The remaining notes are on the crystal's structure and ground state.", "The crystal's relaxation moved far from the starting structure.", "The magnetic order is undecided, since the lowest states are too close to rank with confidence.", "The gap depends on the order: in r²SCAN+U and on the same k-points, another state, with opposed spins and no net moment, has a gap that is 0.33 eV wider."]}, "run_times": {"this_property": ["PBEsol+U single point (16 atoms, 50 k-points, spin-polarised): 22 s on 4 vCPUs (Intel Xeon).", "PBEsol+U single point, 2 runs (16 atoms, 192 k-points, spin-polarised): 23 s each on 16 vCPUs (Intel Xeon).", "PBEsol+U relaxation (16 atoms, 96 k-points, spin-polarised, 7 steps): 28 s on 16 vCPUs (Intel Xeon).", "PBEsol+U single point with band energies, 3 runs (16 atoms, 192 k-points, spin-polarised): from 14 s (bands at 15 k-points) to 59 s (bands at 162 k-points) on 16 vCPUs (Intel Xeon), summing to 91 s.", "PBEsol+U DFPT Γ-point phonons, permittivity and Born charges with their ground state (16 atoms, 108 k-points, 720-point k-mesh for the field's response in a reduced basis, spin-polarised): 23 min on 32 vCPUs (Intel Xeon).", "Together these used 13 vCPU-hours."]}}